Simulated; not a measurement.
{"formula": "PrScO3", "space_group": "Pnma", "property": "the electronic and static permittivities, Born charges and optical vibrations at Γ", "method": {"name": "the dielectric response, starting from the crystal as relaxed in r²SCAN+rVV10", "program": "our DFT code", "run_in": "r²SCAN+rVV10", "as_run": ["Our DFT code calculated the response to a field by perturbation theory in r²SCAN, and the vibrations at Γ from displacements in r²SCAN+rVV10, for the relaxed crystal."], "by_quantity": ["birefringence: r²SCAN, of the electrons alone, at long wavelengths; in size", "electronic permittivity: r²SCAN", "refractive index: r²SCAN, of the electrons alone, at long wavelengths"], "in_general": "Perturbation theory gives the electronic permittivity and, except in most magnets, the Born charges. Where it can't take the ground state's functional, another stands in. Harmonic vibrations give the ions' part. Against measurements, r²SCAN's electronic permittivity was typically 5% off (HSE06's 2%), at worst 31% high or 66% low, and the top frequency 3%. Across 120 crystals, r²SCAN's static permittivity was typically 4% off below 20, and 21% above. Our DFT code gives the electrons' response and force constants. A repeat uses VASP. Our own scripts take slopes where runs give only forces or Berry phases, impose symmetry and sum rules, find the modes, and apply Gonze and Lee's formulas.", "caveats": ["Our PAW files hold the 4f electrons of Pr in the core, as those of a trivalent ion, so its 4f moments and levels are left out unless a method treats that shell by name."]}, "notes": ["Our DFT code calculated the response to a field by perturbation theory in r²SCAN, and the vibrations at Γ from displacements in r²SCAN+rVV10, for the relaxed crystal."], "structure": {"cell": {"a": 5.795, "b": 8.029, "c": 5.605}, "sites": [["Pr", "4c", 0.0533, 0.25, 0.4859], ["Sc", "4a", 0, 0, 0], ["O", "4c", 0.4646, 0.25, 0.6024], ["O", "8d", 0.2023, 0.5544, 0.7014]], "relaxed_in": "r²SCAN+rVV10", "starting_structure": "a measured one from the Crystallography Open Database"}, "values": {"electronic_permittivity": "4.57 (in r²SCAN)", "static_permittivity": 23.0, "refractive_index": "2.137 (in r²SCAN)", "birefringence": "0.053 (in r²SCAN)", "lowest_optical_vibration_at_Γ_in_cm⁻¹": 94, "highest_vibration_at_Γ_without_the_longitudinal_shift_in_cm⁻¹": 679, "highest_vibration_at_Γ_with_the_longitudinal_shift_in_cm⁻¹": 679}, "notes_on_the_results": {"notes": ["Electronic permittivity ε∞, with the ions held: 4.60 along a, 4.44 along b and 4.66 along c, with a mean of 4.57. Well below the gap and above the vibrations, the mean gives a refractive index of 2.137, and the birefringence is 0.053.", "Born charges in e, as means over directions: Pr +4.00, Sc +4.00, O1 −2.69 (principal values −3.18, −2.86 and −2.02), O2 −2.66 (principal values −3.31, −2.48 and −2.20).", "Static permittivity, with the ions free and the cell held: 21.6 along a, 22.8 along b and 24.7 along c, with a mean of 23.0. Of the 18.5 that the ions add to the mean, 3.40 comes from the vibration at 174 cm⁻¹ (kinetic energy 54% O, 31% Pr and 15% Sc), 3.11 from that at 158 cm⁻¹ (63% O, 23% Pr and 14% Sc) and 2.03 from that at 198 cm⁻¹ (38% O, 37% Pr and 25% Sc). The lowest vibration that adds 0.1 or more is at 109 cm⁻¹ (82% Pr and 13% Sc), and adds 0.19. The polar vibrations' mean frequency, weighted by what each adds and taken over inverse squares, is 214 cm⁻¹.", "Optical vibrations at Γ, without the longitudinal shift, run from 94 to 679 cm⁻¹, and number 57. The lowest one's kinetic energy is 84% Pr and 11% O, and the highest one's 100% O. With the field that a long polar wave brings, the polar vibrations reach 666 cm⁻¹ at most, so the highest frequency is still the 679 of one that isn't polar."]}, "run_times": {"this_calculation": ["Our DFT code, r²SCAN+rVV10 finite-difference Γ-point phonons with their ground state (20 atoms, 36 k-points): 4.5 min on 16 vCPUs (AMD EPYC).", "Our DFT code, r²SCAN DFPT permittivity and Born charges with their ground state (20 atoms, 36 k-points, 144-point k-mesh for the field's response in a reduced basis): 66 s on 16 vCPUs (AMD EPYC).", "Together these used 90 vCPU-minutes."]}}